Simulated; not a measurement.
{"formula": "CsZnH3", "space_group": "P2_1/c", "property": "relaxed structure and formation energy", "method": {"name": "r²SCAN", "program": "dft", "known_error": "On compounds other than oxides and halides in our tests, it missed measured formation enthalpies by 0.06 eV per atom and volumes by 1.6% on average. Its competing phases and elements may have used any of our builds. Put on one zero, their energies agreed within 0.13 meV per atom in nine of ten, but about one magnetic run in fifty ended in another state."}, "notes": ["A learned potential took the relaxation's first steps, and DFT finished it. No distortion of lower symmetry was looked for, except any that an order of spins or orbitals brings, so the crystal may be unstable against one.", "The hull is built from a list of measured and predicted phases of these elements, in the same method. Most of those were relaxed by a learned potential and then loosely by DFT, which in a few left the potential's cell as it was.", "The formation energy leaves out zero-point energy, which matters with so much hydrogen.", "A label such as H1 counts that element's sites, in the structure's order.", "The formation energy is relative to bcc Cs, hcp Zn and H₂ molecules.", "The gap in r²SCAN is typically 20 to 30% too narrow, by our tests."], "values": {"formation_energy_eV_per_atom": -0.245, "energy_above_hull_meV_per_atom": 0, "cohesive_energy_eV_per_atom": 2.08, "band_gap_eV": 3.97, "gap_is_direct": true, "least_direct_gap_eV": 3.97, "density_g_per_cm3": 3.34, "volume_Å3_per_atom": 20.02, "magnetic_order": "none", "dimensions_of_bonding": 3, "is_polar": false, "nearest_neighbours_Å": {"Zn–H": 1.6, "Cs–H": 3.1}, "neighbours": {"Cs": "10 H at 3.10 to 3.42 Å", "Zn": "4 H (2 at 1.60, 1 at 1.72 and 1 at 1.79 Å) and 1 Zn at 2.51 Å [ZnH₄, with angles of 89, 106, 113 and 123°]", "H1": "1 Zn at 1.60 Å and 4 Cs at 3.10 to 3.42 Å", "H2": "1 Zn at 1.60 Å and 4 Cs at 3.14 to 3.41 Å", "H3": "2 Zn at 1.72 and 1.79 Å (91° apart) and 2 Cs at 3.14 and 3.15 Å"}, "shortest_distances_of_other_pairs_Å": {"Cs–Zn": 3.62}, "lowest_mixture_of_other_formulas": [{"formula": "Cs2ZnH4", "space_group": "Pnma", "share_of_atoms": 0.7, "formation_energy_eV_per_atom": -0.343, "structure_is_from": "the Materials Project"}, {"formula": "H2", "share_of_atoms": 0.2}, {"formula": "Zn", "share_of_atoms": 0.1}], "energy_above_that_mixture_meV_per_atom": -5}, "structure": {"cell": {"a": 6.742, "b": 5.517, "c": 12.015, "beta": 116.36}, "sites": [["Cs", "4e", 0.2255, 0.2459, 0.181], ["Zn", "4e", 0.3703, 0.6774, 0.968], ["H", "4e", 0.2746, 0.7348, 0.5614], ["H", "4e", 0.2759, 0.7302, 0.3277], ["H", "4e", 0.346, 0.1456, 0.461]], "relaxed_in": "r²SCAN", "before_relaxation": {"source": "a calculated one from the Alexandria database", "space_group": "P2_1/c", "cell": {"a": 6.791, "b": 5.496, "c": 11.933, "beta": 115.64}, "sites": [["Cs", "4e", 0.2224, 0.2438, 0.1804], ["Zn", "4e", 0.3667, 0.677, 0.9677], ["H", "4e", 0.2663, 0.7388, 0.5621], ["H", "4e", 0.2696, 0.7302, 0.3253], ["H", "4e", 0.3502, 0.1523, 0.4617]]}}, "notes_on_the_results": {"notes": ["Through its 4 H, Zn shares an edge with 1 Zn. That count leaves out Cs.", "Learned potentials relaxed some other structures of this formula and put them higher, and DFT didn't calculate them. The nearest are in space groups P2_1/m and R-3m, and are estimated to lie about 110 and 145 meV per atom higher.", "The relaxed crystal is itself among the listed phases, one from Alexandria.", "No moments survive from a start with parallel spins.", "The band gap is direct, at the zone-boundary point k = (0.5, 0, 0). Here k is in the reciprocal axes of the conventional cell."]}, "run_times": {"relaxation_and_ground_state": ["The learned potential PET-MAD, first guess at the structure, which DFT may not use (20 atoms): 15 s on 4 vCPUs (Intel Xeon).", "r²SCAN single point (20 atoms, 32 k-points, spin-polarised): 17 s on 4 vCPUs (AMD EPYC).", "r²SCAN single point (20 atoms, 108 k-points): 17 s on 16 vCPUs (Intel Xeon).", "r²SCAN relaxation (20 atoms, 32 k-points, 6 steps): 8 s on 16 vCPUs (Intel Xeon).", "r²SCAN single point with band energies (20 atoms, 24 k-points, bands at 77 k-points): 10 s on 16 vCPUs (AMD EPYC).", "r²SCAN single point with band energies (20 atoms, 24 k-points, bands at 18 k-points): 13 s on 4 vCPUs (Intel Xeon).", "Together these used 12 vCPU-minutes."]}}